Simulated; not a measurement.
{"formula": "ErTl", "space_group": "Pm-3m", "property": "orbital make-up of the electronic states", "method": {"name": "r²SCAN, with Löwdin's projections of the states", "program": "our DFT code", "known_error": "In our tests on 61 crystals, our DFT code and VASP agreed within 0.05 eV on a centre and 1 point on a share nine times in ten, but another choice of orbitals often changes a share by 10 to 60% of itself, and typically moves a centre by 0.1 eV, or by 0.3 for an early metal's d and 0.7 for a metal's p."}, "notes": ["Our DFT code projects the states on free atoms' orbitals, made orthogonal by Löwdin's method, and our own script averages over energy, so counts and shares are approximate.", "A shell's centre is the mean energy of the middle 80% of its filled states, over all its element's atoms, and its marks are the means around their 10% and 90% points. Its count includes its share of the bonds, so a formally empty shell has one too.", "Energies are from the Fermi level, and states are counted down to −17 eV. A shell may have gaps between its marks, so its centre is a mean and needn't be a level. Weight in a distant band can pull a mark far out, and the centre too.", "Densities of states are of both spins, and are converged to about 5%, except beside narrow peaks and in dips. Those at the Fermi level are averaged over about 0.1 eV, so beside a steep edge they take in its tail.", "The rest of the states lies in shells that aren't named, such as most elements' outer s, or in no orbital, as between the atoms. Most metals' empty p shells aren't projected on, so their neighbours' counts and shares take in part of that weight.", "The d shell of Er is wide enough to take in part of the neighbours' states, so its weight in the filled states and at the Fermi level can be too high.", "These states are calculated without spin–orbit coupling, which would split Tl 6p.", "The remaining notes are on the crystal's structure and ground state.", "A real form can lie above another if it is made at high pressure or temperature. DFT can also misrank two forms, as r²SCAN puts rutile above anatase, and hcp Co above bcc.", "Er is calculated as trivalent, with its 4f electrons held in the core, so their moment and levels are left out. Its PAW file is pslibrary's, regenerated with an added f projector that was set by agreement with VASP.", "The ground state's values with spin–orbit coupling are our DFT code's without it, plus the changes that VASP finds in r²SCAN, since our DFT code can't add it with our PAW files that hold 4f electrons in the core."], "structure": {"cell": {"a": 3.739}, "sites": [["Er", "1a", 0, 0, 0], ["Tl", "1b", 0.5, 0.5, 0.5]], "relaxed_in": "r²SCAN", "starting_structure": "a measured one from the Crystallography Open Database"}, "values": {"filled_shells": {"Er 5d": {"electrons_per_atom": 2.0, "centre_eV": -2.29, "lower_mark_eV": -7.5, "upper_mark_eV": -0.2}, "Tl 6s": {"electrons_per_atom": 1.3, "centre_eV": -7.15, "lower_mark_eV": -8.6, "upper_mark_eV": -3.8}, "Tl 6p": {"electrons_per_atom": 2.2, "centre_eV": -2.31, "lower_mark_eV": -6.1, "upper_mark_eV": -0.6}}, "states_at_the_fermi_level_per_eV_per_atom": 0.72, "mean_states_per_eV_per_atom_in_ranges_from_the_fermi_level": {"−1.5 to 0 eV": 0.55, "−0.3 to 0 eV": 0.7, "0 to 0.3 eV": 0.53, "0 to 1.5 eV": 0.97}, "shares_at_the_fermi_level_percent": {"Er 5d": 71, "Tl 6p": 19, "Tl 6s": 4, "the rest": 5}, "states_at_the_fermi_level_per_eV_per_atom_of_its_element": {"Er 5d": 1.03, "Tl 6s": 0.058, "Tl 6p": 0.27}}, "ground_state": {"method": "r²SCAN", "program": "our DFT code", "energy_above_hull_meV_per_atom": 21, "magnetic_order_without_4f_moments": "none"}, "notes_on_the_results": {"notes": ["Within 1.5 eV of the Fermi level the density of states, per eV and atom and averaged over about 0.1 eV, is highest (1.75) at +0.80 eV. Within 1.5 eV of the Fermi level it is lowest (0.37) at +0.30 eV.", "The remaining notes are on the crystal's structure and ground state.", "The crystal lies 21 meV per atom above another structure of this formula, one built by analogy with a form of ErGa, in space group Cmcm."]}, "run_times": {"this_property": ["Our DFT code, r²SCAN single point with density of states (2 atoms, 10×10×10 k-mesh, 18×18×18 k-mesh for the density of states): 8 s on 4 vCPUs (AMD EPYC)."]}}